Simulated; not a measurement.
{"formula": "AgMn2Te4", "space_group": "Fd-3m", "property": "orbital make-up of the electronic states", "method": {"name": "r²SCAN+rVV10, with Löwdin's projections of the states", "program": "our DFT code", "known_error": "In our tests on 61 crystals, our DFT code and VASP agreed within 0.05 eV on a centre and 1 point on a share nine times in ten, but another choice of orbitals often changes a share by 10 to 60% of itself, and typically moves a centre by 0.1 eV, or by 0.3 for an early metal's d and 0.7 for a metal's p."}, "notes": ["Our DFT code projects the states on free atoms' orbitals, made orthogonal by Löwdin's method, and our own script averages over energy, so counts and shares are approximate.", "A shell's centre is the mean energy of the middle 80% of its filled states, over all its element's atoms, and its marks are the means around their 10% and 90% points. Its count includes its share of the bonds, so a formally empty shell has one too.", "Energies are from the Fermi level, and states are counted down to −12 eV, or −17 for Te 5s and Te 5p. A shell may have gaps between its marks, so its centre is a mean and needn't be a level. Weight in a distant band can pull a mark far out, and the centre too.", "Densities of states are of both spins, and are converged to about 5%, except beside narrow peaks and in dips. Those at the Fermi level are averaged over about 0.1 eV, so beside a steep edge they take in its tail.", "The rest of the states lies in shells that aren't named, such as most elements' outer s, or in no orbital, as between the atoms. Most metals' empty p shells aren't projected on, so their neighbours' counts and shares take in part of that weight.", "These states are calculated without spin–orbit coupling, which would split Te 5p.", "The remaining notes are on the crystal's structure and ground state.", "r²SCAN+rVV10 can give a metal moments that are too large, or that the real one lacks, and can choose the wrong order."], "structure": {"origin_choice": 2, "cell": {"a": 11.519}, "sites": [["Ag", "8a", 0.125, 0.125, 0.125], ["Mn", "16d", 0.5, 0.5, 0.5], ["Te", "32e", 0.2609, 0.2609, 0.2609]], "relaxed_in": "r²SCAN+rVV10", "starting_structure": "a calculated one, made by putting other elements into a structure from the Materials Project or the Crystallography Open Database and relaxing it with the learned potential PET-OMat"}, "values": {"filled_shells": {"Ag 4d": {"electrons_per_atom": 9.8, "centre_eV": -4.57, "lower_mark_eV": -5.3, "upper_mark_eV": -2.9}, "Mn 3d": {"electrons_per_atom": 5.4, "centre_eV": -3.55, "lower_mark_eV": -4.6, "upper_mark_eV": -1.9}, "Te 5s": {"electrons_per_atom": 1.9, "centre_eV": -11.41, "lower_mark_eV": -12.3, "upper_mark_eV": -8.5}, "Te 5p": {"electrons_per_atom": 4.6, "centre_eV": -2.96, "lower_mark_eV": -5.2, "upper_mark_eV": -0.8}}, "states_at_the_fermi_level_per_eV_per_atom": 0.43, "mean_states_per_eV_per_atom_in_ranges_from_the_fermi_level": {"−1.5 to 0 eV": 0.45, "−0.3 to 0 eV": 0.4, "0 to 0.3 eV": 0.39, "0 to 1.5 eV": 0.48}, "shares_at_the_fermi_level_percent": {"Te 5p": 74, "Mn 3d": 16, "Ag 4d": 4, "Te 5s": 2, "the rest": 5}, "states_at_the_fermi_level_per_eV_per_atom_of_its_element": {"Ag 4d": 0.11, "Mn 3d": 0.24, "Te 5s": 0.014, "Te 5p": 0.55}}, "ground_state": {"method": "r²SCAN+rVV10", "program": "our DFT code", "energy_above_hull_meV_per_atom": 15, "magnetic_order": "ferromagnetic"}, "notes_on_the_results": {"notes": ["Within 1.5 eV of the Fermi level the density of states, per eV and atom and averaged over about 0.1 eV, is highest (1.05) at the upper end of that range. Within 1.5 eV of the Fermi level it is lowest (0.35) at −0.90 eV."]}, "run_times": {"this_property": ["Our DFT code, r²SCAN+rVV10 single point with density of states (14 atoms, 6×6×6 k-mesh, 10×10×10 k-mesh for the density of states, spin-polarised): 55 s on 16 vCPUs (AMD EPYC)."]}}